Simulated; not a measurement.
{"formula": "BiCuS2", "space_group": "Pm", "property": "electric field gradients and quadrupole couplings", "method": {"name": "r²SCAN", "program": "dft", "known_error": "In our tests on 74 crystals, 83 quadrupole couplings of various elements lay typically 10% from the measured ones, and within 25% four times in five, though small ones can be far off."}, "notes": ["The gradients are for atoms at rest. Vzz is the tensor's principal value of largest size. A coupling is the size of eQVzz/h, for the isotope's tabulated quadrupole moment Q (Stone, IAEA, INDC(NDS)-0833, 2021, and for Bi arXiv:2503.19488). A site's number counts its element's sites in the structure's order. The gradients are calculated with harder PAW data than usual, which can change the gradients at elements other than Bi by about a tenth.", "Spin–orbit coupling is left out, which can move the gradients at and beside Bi. In our tests it moved some heavy elements' by next to nothing, and Bi's in Bi₂Se₃ by over half.", "The remaining notes are on the crystal's structure and ground state.", "The ground state's two gaps alone don't show whether spin–orbit coupling has inverted the bands.", "r²SCAN puts Cu's and Ag's filled d levels too high, so such a compound's gap is typically 0.6 to 1.1 eV too narrow, and can close."], "caution": "Some of these results are doubtful; see the notes after them.", "values": {"sites": {"Bi": {"Vzz_1e21_V_per_m2": -34.9, "asymmetry": 0.11, "Vzz_axis": "at 19° to its shortest bond (to S)", "isotope": "209Bi", "quadrupole_coupling_size_MHz": 356, "highest_NQR_line_MHz": 59.2}, "Cu": {"Vzz_1e21_V_per_m2": 2.26, "asymmetry": 0.98, "isotope": "63Cu", "quadrupole_coupling_size_MHz": 12.0, "highest_NQR_line_MHz": 6.89}, "S1": {"Vzz_1e21_V_per_m2": 7.47, "asymmetry": 0.32, "isotope": "33S", "quadrupole_coupling_size_MHz": 12.5, "highest_NQR_line_MHz": 6.37}, "S2": {"Vzz_1e21_V_per_m2": -6.45, "asymmetry": 0.1, "isotope": "33S", "quadrupole_coupling_size_MHz": 10.8, "highest_NQR_line_MHz": 5.43}}}, "structure": {"cell": {"a": 3.884, "b": 4.037, "c": 5.91, "beta": 105.14}, "sites": [["Bi", "1a", 0, 0, 0], ["Cu", "1b", 0.3584, 0.5, 0.4714], ["S", "1a", 0.4314, 0, 0.656], ["S", "1b", 0.7652, 0.5, 0.2262]], "relaxed_in": "r²SCAN", "starting_structure": "a calculated one from the Alexandria database"}, "ground_state": {"method": "r²SCAN", "program": "dft", "energy_above_hull_meV_per_atom": 55, "magnetic_order": "none"}, "notes_on_the_results": {"notes": ["By Löwdin's projections, Bi's p orbital along the axis of Vzz holds 0.82 electrons, and the two across it 0.73 each on average. These counts move charge from anions to cations, so they compare only between sites with like neighbours, and to about 0.03 electron. In our tests an imbalance of under 0.2 electron followed the gradient poorly.", "Where the asymmetry is near 1, Vzz's sign and axis say little.", "The remaining notes are on the crystal's structure and ground state.", "The crystal lies 55 meV per atom above another structure of this formula, a measured one (COD 9003581) in space group Pnma."]}, "run_times": {"this_property": ["r²SCAN single point with electric field gradients (4 atoms, 420 k-points, 800 eV cutoff): 17 s on 4 vCPUs (AMD EPYC).", "r²SCAN single point (4 atoms, 420 k-points): 11 s on 4 vCPUs (AMD EPYC).", "Together these used 1.9 vCPU-minutes."]}}